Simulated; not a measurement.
{"title": "F• breaking the Si–Si dimer bond of (*Si)₂(*SiF)SiF, on Si(100)-(2×1), with one F on each dimer atom (strained by +2%)", "sort": "a radical's attack on a dimer bond", "process": "chemical etching, by neutral molecules or atoms in a vacuum, with no ions, light or solvent", "equation": "(*Si)₂(*SiF)SiF + F(g) → (*Si)₂SiF₂ + *SiF•", "notation": "A star marks an atom that is bound to the rest of the solid, a dot a dangling bond, and (g) one molecule or atom in the gas.", "surface": "Si(100)-(2×1), with one F on each dimer atom. The slab was stretched by 2% along both directions of its plane, and its held atoms kept their heights.", "molecules": ["F, fluorine atom"], "series": [{"series": "A radical breaks one of a surface atom's bonds (the etchant: F; the surface: Si(100)-(2×1), with one F on each dimer atom; the site: 1; the atom's end groups: F; the atom's bonds to the solid: 3; the atom that the radical attacks: the reacting one; the strain, in %: 2; the kind of bond: one to the solid)", "what_changes": "the bond", "here": "to *SiF (a dimer bond)"}, {"series": "A radical breaks one of a surface atom's bonds (the etchant: F; the surface: Si(100)-(2×1), with one F on each dimer atom; the site: 1; the bond: to *SiF (a dimer bond); the atom's end groups: F; the atom's bonds to the solid: 3; the atom that the radical attacks: the reacting one)", "what_changes": "the strain, in %", "here": "2"}, {"series": "A radical breaks one of a surface atom's bonds (the etchant: X; the surface: Si(100)-(2×1), with one X on each dimer atom; the site: 1; the bond: to *SiX (a dimer bond); the atom's end groups: X; the atom's bonds to the solid: 3; the atom that the radical attacks: the reacting one; the strain, in %: 2)", "what_changes": "the halogen X", "here": "F"}], "method": {"slab": "The slab was cut from the bulk crystal, with 7 atomic layers and an H-capped back. The lowest 2 layers and their H are held. For this record DFT relaxed all but the 32 held atoms of the slab's 80 (Si₅₆H₁₆F₈), in a periodic cell of 11.09 by 11.09 Å at 90° (1.23 nm²) that is 25 Å high.", "dft": "Plane-wave PAW DFT, with a cutoff of 570 eV (around which the plane waves fade out), a 2×2 mesh of k-points shifted from Γ by 0.5 and 0.5 of a step, Gaussian smearing of 0.01 eV and a dipole correction. Each gas is one molecule in a box, at the same cutoff. Structures were converged on r²SCAN+rVV10's own forces, to 0.03 eV/Å unless a doubt says otherwise, by our optimiser, in which a learned potential only chooses the next point. Each energy is then a single point with a search for lower electronic states, magnetic ones included. The values in HSE06-D3(BJ), rev-vdW-DF2 and RPBE are such single points on r²SCAN+rVV10's structures, and not those methods' own minima or saddles. RPBE has no dispersion term, so can put a state that dispersion binds, as it does a large adsorbed molecule, far too high.", "search": "Paths were searched with the potential PET-MAD (PET-MAD-S 1.6, learned from r²SCAN without spin), with D3(BJ) added. From 1 choice of reacting atoms it relaxed 96 poses with the bonds half made, tried to climb from 3 of them to saddles, and drove the bonds from 10 other starts, and found 7 paths, repeats included. The lowest paths, if any, were then tried in DFT. A lower path, or another reaction altogether, may exist. Any barrier between the gas and the path's start wasn't searched for in DFT. Beside those counts, a second search from 22 new starts, with another learned potential, offered DFT no further path. Paths that begin after some other reaction were refused. The lowest product was also sought by a second search, from new starts. Products with no other broken bond were also sought from every side of the bond. The searches for paths gave DFT none of this step. In a further try DFT led the etchant to the bond along 5 open lines, which PET-MAD had helped to choose. On a line, one of the etchant's atoms was held near points 0.2 Å apart while the rest relaxed roughly, and was then let go. Saddles were sought freely from the humps of any line that ended as asked. Of 5 starts, 5 gave the step's new bonds with no other change, and none took the etchant to another atom or bond. The path that is given came from that try.", "clusters": "A value “on a cluster” is the slab's in HSE06-D3(BJ), plus the named method's less HSE06-D3(BJ)'s on H12F3Si9, which is cut from each structure around the reacting atoms, with H on its 12 cut bonds. A gas is its own cluster. Those runs are the DFT code's, all-electron and scalar-relativistic, with the functionals in x2c-TZVPPall with added diffuse functions, and with no counterpoise correction. CCSD(T) is on restricted Hartree–Fock orbitals, with a frozen core and frozen natural orbitals, in x2c-TZVPPall, and MP2 adds the step to x2c-QZVPPall with diffuse functions, without extrapolating. Whatever the cluster leaves out, such as most of a molecule's binding by dispersion, stays the hybrid's. As a test of the cut, the change from r²SCAN+rVV10 to HSE06-D3(BJ) in the reaction energy differs by 0.03 eV between cluster and slab, or 1% of that value.", "zero_point_terms": "They are harmonic, from the vibrations of 9 atoms at and around the reacting bonds, with all the others held.", "warnings": "The optimiser's points go through the program's interface for dynamics, which can warn of a trajectory's energy whenever the search jumps to an unrelated structure. A real change of electronic state at a given structure shows against its single point, and is then listed as a doubt."}, "known_errors": ["For five abstractions of H from silanes and germane by H or Br atoms in the gas, whose measured activation energies are 0.03 to 0.22 eV, r²SCAN+rVV10 and HSE06-D3(BJ) gave no barrier, and CCSD(T) on r²SCAN+rVV10's paths was 67% too low, so all missed our mark. The highest step of one atom's removal didn't predict the measured activation energies of eight whole etches of Si and SiO₂, and missed our mark. Three of those, all by halogens or their atoms, had a stage for which no path to a stable product was found, and the other five were off by 0.8 eV on average (about 80%).", "In a random 44 steps with a whole barrier, a harder search from another seed moved that by a mean 0.04 eV (3%), and lowered no highest saddle by over 0.05 eV, but in two it found only a barrier 0.3 or 0.5 eV (5 or 48%) higher. Of eight with a partial or stray path, it lowered one by 1.05 eV (75% of those barriers' mean). Of 11 with no barrier, it gave a saddle in one. ", "Energies are electronic ones, extrapolated to no smearing, with no zero-point, thermal or entropy terms and no spin–orbit coupling. They hold for this slab and coverage, and the slab's size wasn't varied for this case."], "doubts": ["Semilocal DFT spreads an unpaired electron too widely, which usually lowers a radical's barriers, and can remove them."], "reacting_bonds": {"mechanism_searched": "The radical binds to the reacting Si atom, and the bond parts. An attack on the bond's other atom is another step.", "site_and_mechanism": "directly", "bonds_to_form": ["Si49–F81"], "bonds_to_break": ["Si49–Si52"]}, "outcome": "No barrier was found along this path. DFT followed it to the reacted state. It starts 0.14 eV below the reactants apart, with the gas's nearest atom 2.9 Å from one of the surface's. The etchant was led in along one line, and was let go 2.1 Å from the atom at which it was aimed. From any point to a later one the energy rose by no more than 0.01 eV. A free etchant may well be drawn to another atom first.", "values": [{"quantity": "barrier from the path's start to its end", "definition": "No saddle was found, in r²SCAN+rVV10. The other methods didn't test that.", "eV": {"r²SCAN+rVV10": 0.0}}, {"quantity": "reaction energy", "definition": "The energy of the path's end less that of the reactants apart. It's negative where the step releases energy. The product is the minimum in which this path ends, and may not be the lowest.", "eV": {"r²SCAN+rVV10": -4.12, "CCSD(T) on a cluster": -3.97, "HSE06-D3(BJ)": -3.89, "rev-vdW-DF2": -4.2, "RPBE": -3.65, "ωB97M-V on a cluster": -4.0}, "agreement": "The slab's 3 methods with dispersion agree on the sign, and span 0.31 eV, or 8% of r²SCAN+rVV10's value. RPBE, without dispersion, has the same sign as r²SCAN+rVV10.", "zero_point_term_to_add_eV": {"r²SCAN+rVV10": 0.06}}], "notes": ["A separate search over sites and conformers found no product of this equation alone that lies more than 0.05 eV below this path's."], "states": {"about": "All of these are r²SCAN+rVV10's, unless a key names another method. An atom's number is its place in the cell, and a bonded neighbour is any atom within about 1.3 times the sum of the covalent radii, which at a saddle can be a mere contact. Energies count from the surface before the step, with any arriving gas far away. Bader's charges are left out where their basins were doubtful, and on a slab with covalent bonds between like atoms, where their signs can mislead. Löwdin's are on another scale, and are too positive by the electrons that their orbitals miss, as their mean shows. Atoms' moments are Hirshfeld's. A slab's gap and edges are those of the whole thin slab at its k-points, surface states and underside included, so they aren't the material's own. Those points omit Γ, so they can overstate even the slab's gap, and serve only to compare states. The dipole is the whole cell's, and is positive where its positive end is on top.", "in_order": [{"state": "the surface before the step", "is": "a minimum", "lengths_Å": {"Si49–Si52": 2.43}, "bonded_neighbours_Å": {"Si49": "F73 1.60, Si41 2.38, Si48 2.38, Si52 2.43", "Si52": "F76 1.60, Si44 2.38, Si43 2.38, Si49 2.43"}, "loewdin_charges_e": {"Si49": 0.69, "Si52": 0.69, "mean of all atoms": 0.04}, "gap_eV": {"r²SCAN+rVV10": 1.39, "HSE06-D3(BJ)": 1.84}, "band_edges_from_the_vacuum_eV": {"r²SCAN+rVV10": {"highest_filled": -6.87, "lowest_empty": -5.48}, "HSE06-D3(BJ)": {"highest_filled": -7.24, "lowest_empty": -5.4}}, "dipole_e_Å": -1.01}, {"state": "the arriving gas", "is": "an atom of F", "bonded_neighbours_Å": {"F81": "none"}, "loewdin_charges_e": {"F81": 0.0, "mean of all atoms": 0.0}, "moments_muB": {"molecule": 1.0, "F81": 1.0}}, {"state": "the path's start", "is": "no minimum, but the outer end of the line along which the etchant was led", "energy_eV": -0.14, "lengths_Å": {"Si49–F81": 4.42, "Si49–Si52": 2.43}}, {"state": "the path's end", "is": "a minimum", "energy_eV": -4.12, "lengths_Å": {"Si49–F81": 1.61, "Si49–Si52": 3.65}, "bonded_neighbours_Å": {"Si49": "F73 1.59, F81 1.61, Si48 2.37, Si41 2.37", "Si52": "F76 1.60, Si44 2.34, Si43 2.35", "F81": "Si49 1.61"}, "loewdin_charges_e": {"Si49": 1.23, "Si52": 0.7, "F81": -0.47, "mean of all atoms": 0.04}, "moments_muB": {"cell": 1.0, "Si52": 0.52}, "gap_eV": {"r²SCAN+rVV10": 1.03, "HSE06-D3(BJ)": 1.44}, "dipole_e_Å": -0.99}]}, "structures": {"about": "Positions in Å of the reacting groups and the atoms that hold them, with the vacuum along +z. The minima and saddles are r²SCAN+rVV10's. The slab is periodic in its plane, so two bonded atoms may be printed a cell apart.", "the path's start": "Si41 4.22 6.86 13.65; Si43 4.09 1.45 13.64; Si44 6.87 4.22 13.65; Si48 1.45 4.09 13.65; Si49 3.30 5.01 14.83; Si52 5.02 3.30 14.83; F73 2.94 5.39 16.34; F76 5.40 2.92 16.34; F81 1.03 5.87 18.52", "the path's end": "Si41 4.23 6.90 13.65; Si43 4.10 1.41 13.64; Si44 6.91 4.22 13.64; Si48 1.42 4.09 13.65; Si49 2.69 5.63 14.93; Si52 5.27 3.05 14.84; F73 3.27 5.04 16.29; F76 5.80 2.52 16.25; F81 1.61 6.71 15.41"}, "run_times": ["r²SCAN+rVV10 relaxation, with the learned potential PET-MAD choosing the steps, 9 runs (80 to 81 atoms): 88 to 1,635 s each on 16 vCPUs (AMD EPYC, Intel Xeon).", "r²SCAN+rVV10 single point, with a search for lower electronic states, 11 runs (80 to 81 atoms): 91 to 1,852 s each on 16 vCPUs (AMD EPYC, Intel Xeon).", "search for the step's paths with the learned potential PET-MAD and D3(BJ), 2 runs (81 atoms): 1,377 to 1,542 s each on 16 vCPUs (AMD EPYC, Intel Xeon).", "starts for a second search with the learned potential PET-MAD and D3(BJ), 2 runs (81 atoms): 103 to 123 s each on 8 vCPUs (AMD EPYC).", "searches for saddles and their ends with a learned potential, and not DFT, 2 runs (81 atoms): 53 to 133 s each on one shared H100.", "r²SCAN+rVV10 relaxation of a molecule in the DFT code, with the learned potential PET-MAD choosing the steps (1 atoms): 19 s on 8 vCPUs (AMD EPYC).", "r²SCAN+rVV10 single point of a molecule in the DFT code, with a search for lower electronic states (1 atoms): 22 s on 8 vCPUs (AMD EPYC).", "r²SCAN+rVV10 search for saddles and their ends in the DFT code, with the learned potential PET-MAD choosing the steps, 2 runs (81 atoms): 4,651 to 5,494 s each on 16 vCPUs (AMD EPYC, Intel Xeon).", "search for the lowest product with the learned potential PET-MAD and D3(BJ), 2 runs (81 atoms): 165 to 197 s each on 16 vCPUs (AMD EPYC).", "rev-vdW-DF2 single point of a molecule in the DFT code, with a search for lower electronic states (1 atoms): 17 s on 8 vCPUs (AMD EPYC).", "RPBE single point of a molecule in the DFT code, with a search for lower electronic states (1 atoms): 8 s on 8 vCPUs (AMD EPYC).", "HSE06-D3(BJ) single point of a molecule in the DFT code, with a search for lower electronic states (1 atoms): 10 s on 8 vCPUs (AMD EPYC).", "rev-vdW-DF2 single point, with a search for lower electronic states, 4 runs (80 to 81 atoms): 53 to 258 s each on 16 vCPUs (Intel Xeon, Intel Xeon 6975P-C).", "RPBE single point, with a search for lower electronic states, 4 runs (80 to 81 atoms): 36 to 69 s each on 16 vCPUs (AMD EPYC, Intel Xeon).", "HSE06-D3(BJ) single point, with a search for lower electronic states, 4 runs (80 to 81 atoms): 16 to 24 s each on one H100.", "r²SCAN+rVV10 force constants by finite differences in the DFT code, 5 runs (80 to 81 atoms): 370 to 2,689 s each on 16 vCPUs (AMD EPYC, Intel Xeon).", "r²SCAN+rVV10 force constants by finite differences in the DFT code (1 atoms): 24 s on 8 vCPUs (AMD EPYC).", "search for open lines to the bond with the learned potential PET-MAD and D3(BJ) (81 atoms): 838 s on 16 vCPUs (AMD EPYC).", "r²SCAN+rVV10 search for a direct attack in the DFT code, with the learned potential PET-MAD choosing the steps, 5 runs (81 atoms): 1,464 to 7,909 s each on 16 vCPUs (AMD EPYC, Intel Xeon).", "first guesses at the step's saddles with the learned potential PET-MAD and D3(BJ) (81 atoms): 151 s on 16 vCPUs (Intel Xeon).", "relaxations with a learned potential, and not DFT (81 atoms): 13 s on one shared H100.", "checks of the proposed structures with the learned potential PET-MAD and D3(BJ) (81 atoms): 16 s on 8 vCPUs (Intel Xeon).", "search for an intact product with the learned potential PET-MAD and D3(BJ) (81 atoms): 292 s on 16 vCPUs (Intel Xeon).", "single points of a molecule or a capped cluster in HSE06-D3(BJ), ωB97M-V, r²SCAN+rVV10, in a triple-zeta basis, in the DFT code, 3 runs (1 to 24 atoms): 3 to 81 s each on 8 vCPUs (AMD EPYC, Intel Xeon).", "CCSD(T) of a molecule or a capped cluster in a triple-zeta basis, with MP2 in a quadruple-zeta one, in the DFT code, 2 runs (23 to 24 atoms): 148 to 1,543 s each on 32 vCPUs (AMD EPYC, Intel Xeon).", "CCSD(T) of a molecule or a capped cluster in a triple-zeta basis, with MP2 in a quadruple-zeta one, in the DFT code (1 atoms): 5 s on 8 vCPUs (AMD EPYC)."]}